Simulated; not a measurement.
{"formula": "Na2H2S", "space_group": "I4/mmm", "property": "relaxed structure and formation energy", "method": {"name": "r²SCAN", "program": "dft", "known_error": "On compounds other than oxides and halides in our tests, it missed measured formation enthalpies by 0.06 eV per atom and volumes by 1.6% on average. Its competing phases and elements may have used any of our builds. Put on one zero, their energies agreed within 0.13 meV per atom in nine of ten, but about one magnetic run in fifty ended in another state."}, "notes": ["A learned potential took the relaxation's first steps, and DFT finished it. No distortion of lower symmetry was looked for, except any that an order of spins or orbitals brings, so the crystal may be unstable against one.", "The hull is built from a list of measured and predicted phases of these elements, in the same method. Most of those were relaxed by a learned potential and then loosely by DFT, which in a few left the potential's cell as it was.", "The formation energy leaves out zero-point energy, which matters with so much hydrogen.", "The formation energy is relative to bcc Na, H₂ molecules and orthorhombic S₈.", "Our list of phases has no other structure of this formula, so none was compared.", "The gap in r²SCAN is typically 20 to 30% too narrow, by our tests."], "values": {"formation_energy_eV_per_atom": -0.725, "energy_above_hull_meV_per_atom": 39, "cohesive_energy_eV_per_atom": 2.68, "band_gap_eV": 4.3, "gap_is_direct": false, "least_direct_gap_eV": 4.36, "density_g_per_cm3": 1.82, "volume_Å3_per_atom": 14.57, "magnetic_order": "none", "dimensions_of_bonding": 3, "is_polar": false, "nearest_neighbours_Å": {"H–H": 0.75, "Na–H": 2.68, "H–S": 2.84}, "neighbours": {"Na": "4 H at 2.68 Å and 4 S at 2.87 Å [distorted NaH₄S₄ cube]", "H": "1 H at 0.75 Å and 4 Na at 2.68 Å", "S": "2 H at 2.84 Å and 8 Na at 2.87 Å"}, "shortest_distances_of_other_pairs_Å": {"Na–Na": 3.21}, "lowest_mixture_of_other_formulas": [{"formula": "Na2S", "space_group": "Fm-3m", "share_of_atoms": 0.6, "formation_energy_eV_per_atom": -1.274, "structure_is_from": "the Materials Project"}, {"formula": "H2", "share_of_atoms": 0.4}], "energy_above_that_mixture_meV_per_atom": 39}, "structure": {"cell": {"a": 4.764, "c": 6.423}, "sites": [["Na", "4d", 0, 0.5, 0.25], ["H", "4e", 0, 0, 0.4414], ["S", "2a", 0, 0, 0]], "relaxed_in": "r²SCAN", "before_relaxation": {"source": "a calculated one from the Alexandria database", "space_group": "I4/mmm", "cell": {"a": 4.796, "c": 6.412}, "sites": [["Na", "4d", 0, 0.5, 0.25], ["H", "4e", 0, 0, 0.4405], ["S", "2a", 0, 0, 0]]}}, "notes_on_the_results": {"notes": ["Through its 4 H and 4 S, Na shares faces with 4 Na, edges with 6 Na, and corners with 12 Na.", "The relaxed crystal is itself among the listed phases, one from Alexandria.", "No moments survive from a start with parallel spins.", "The band gap is indirect, from Γ to the zone-boundary point k = (0.5, 0, 0.5). The least direct gap lies at the zone-boundary point k = (0.5, 0, 0.5). Here k is in the reciprocal axes of the conventional cell."]}, "run_times": {"relaxation_and_ground_state": ["The learned potential PET-MAD, first guess at the structure, which DFT may not use (5 atoms): 12 s on 4 vCPUs (Intel Xeon).", "r²SCAN single point (5 atoms, 5×5×5 k-mesh, spin-polarised): 5 s on 4 vCPUs (Intel Xeon).", "r²SCAN relaxation, 2 runs (5 atoms): 9 s (5×5×5 k-mesh, 6 steps) and 9 s (8×8×8 k-mesh, 2 steps) on 4 vCPUs (Intel Xeon).", "r²SCAN single point with band energies, 3 runs (5 atoms, 5×5×5 k-mesh): from 5 s (bands at 43 k-points) to 7 s (bands at 94 k-points) on 4 vCPUs (Intel Xeon), summing to 17 s.", "Together these used 3.5 vCPU-minutes."]}}